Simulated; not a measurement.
{"formula": "Ti3CoAl2C", "space_group": "Fd-3m", "property": "optical response and colour of a metal", "method": {"name": "r²SCAN", "program": "dft", "known_error": "In our tests on 21 metals, its reflectance near 633 nm missed the measured one by 4 percentage points in the median, but by 19 to 28 in copper, TiN and AuAl₂, and in an earlier test by 38 in VN."}, "notes": ["The spectrum is that of independent particles, without local fields or spin–orbit coupling. The free electrons' damping isn't calculated, but taken as 0.1 eV. The transitions between bands are smeared by 0.1 eV, and their lifetimes, which would smooth peaks and dips, are left out.", "A reflectance is a flat surface's at normal incidence, and the colour is that of its mirror reflection in daylight. They and ε are means over polarisations. The film is free-standing and has that mean ε, and the sunlight is AM1.5G. The sphere is far smaller than the wavelength, and a value for a range is a mean over photon energy.", "The lowest plasmon is taken as the first energy at which ε₁ rises through zero with an ε₂ under 2, or under 5 if that zero is sharp. The strongest peak of energy loss can lie far higher. Over 8 eV ε₁ often grazes zero, so the plasmon can be many eV wide, and another zero could have counted. Its energy hasn't been tested against measurement.", "The remaining notes are on the crystal's structure and ground state.", "r²SCAN puts the magnetic metals Cr, Fe and Co too low in energy beside many of their compounds, so one that has been made can seem unstable, most of all where that element is among its competing phases."], "structure": {"origin_choice": 2, "cell": {"a": 11.377}, "sites": [["Ti", "48f", 0.4303, 0.125, 0.125], ["Co", "16c", 0, 0, 0], ["Al", "32e", 0.2074, 0.2074, 0.2074], ["C", "16d", 0.5, 0.5, 0.5]], "relaxed_in": "r²SCAN", "starting_structure": "a guess, made by putting other elements into another crystal's structure, and relaxing or resizing it with learned potentials"}, "values": {"unscreened_plasma_energy_of_free_electrons_eV": 1.62, "lowest_plasmon_eV": 18.41, "interband_onset_eV": null, "reflectance_percent": {"450 nm": 46, "550 nm": 50, "633 nm": 51, "650 nm": 53}, "permittivity_at_633_nm": {"ε1": 0.83, "ε2": 18}, "interband_ε2": {"0.5 eV": 74, "0.75 eV": 44, "1 eV": 31, "1.25 eV": 26, "1.5 eV": 25, "2 eV": 18, "3 eV": 14, "5 eV": 8.5}, "colour_CIELAB": {"L*": 76, "a*": 1, "b*": 4, "C*": 4}, "sunlight_absorbed_by_an_opaque_piece_percent": 46, "daylight_through_a_10_nm_film_percent": 27, "absorption_of_a_small_sphere_in_water_um2_per_um3": {"400 to 700 nm": 15, "700 to 1350 nm": 5.1}, "mean_interband_ε2_from_800_to_2500_nm": 36}, "ground_state": {"method": "r²SCAN", "program": "dft", "energy_above_hull_meV_per_atom": 16, "magnetic_order": "none"}, "notes_on_the_results": {"notes": ["The mean ε₁ first rises through zero at 0.74 eV, but with an ε₂ of 45 that is too damped to count as a plasmon. The lowest zero that is sharp, or has little loss, is the plasmon at 18.41 eV.", "Up to 8 eV, the mean ε₂ of the transitions between bands has a local peak of 10 at 5.6 eV. It is already over 1 at 0.3 eV, the lowest energy that is looked at, so no onset is given. A clear window, in which it stays under 1 just above the plasmon, is looked for only where the plasmon lies under 5 eV.", "Between 0.5 and 5 eV, a small sphere of it in water absorbs with its most prominent peak at 3.32 eV, where its cross-section for each volume is 30 μm² per μm³ and ε is 0.51 + 10i. By 5 eV that cross-section has risen further, to 46. The sphere's plasmon needs ε₁ near −3.5 and a small ε₂."]}, "run_times": {"this_property": ["r²SCAN single point with independent-particle optics (28 atoms, 6×6×6 k-mesh, 322 bands, k·p interpolation between the k-points): 2.3 min on 4 vCPUs (Intel Xeon)."]}}